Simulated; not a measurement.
{"formula": "AgH3C5O3S", "space_group": "P-1", "property": "Seebeck coefficient against doping and temperature", "of": {"carriers": "holes"}, "method": {"name": "Boltzmann equation at a constant relaxation time, on HSE06's bands with spin–orbit coupling, as our own script fitted them to its levels and r²SCAN's", "program": "The DFT code and BoltzTraP2 26.3.1", "known_error": "In our only tests with gaps over 1 eV in r²SCAN, on three oxides and TiCoSb, whose gaps reach 2.2 eV, it fell short of all 14 measured coefficients, typically by a third."}, "notes": ["BoltzTraP2 interpolated the bands from 266 k-points that symmetry leaves distinct, and misses further points near the edges by about 1 meV.", "Each mass is that of one parabolic band with as many holes and the same conductivity or Seebeck coefficient.", "The values without an axis are for grains of all orientations side by side. In so low a symmetry the axes are the conductivity's principal ones, which are found anew at each doping and temperature.", "While one sign of carrier conducts, the coefficient depends on how the relaxation time changes with energy, and not on its length. The second set of values has scattering in proportion to the density of states, which in doped crystals missed measurements by more, nearly always falling short, and sometimes had the wrong sign.", "The highest power factor is sought among the dopings of 10¹⁷ to 10²¹ per cm³ that give the coefficient the carriers' own sign, and leave the Fermi level within 0.5 eV of the gap.", "Doping only moves the Fermi level in the static crystal's bands, which is crude at 10²¹ per cm³. Phonon drag and polarons are left out, and whether the crystal can be so doped or so heated isn't calculated.", "The remaining notes are on the crystal's structure and ground state.", "r²SCAN puts Cu's and Ag's filled d levels too high, so such a compound's gap is typically 0.6 to 1.1 eV too narrow, and can close."], "values": {"net_doping_per_cm3": [1e+18, 1e+19, 1e+20, 1e+21], "seebeck_coefficient_microvolt_per_K": {"300 K": [717, 519, 321, 125], "600 K": [758, 559, 360, 157], "900 K": [775, 576, 378, 174]}, "seebeck_coefficient_with_scattering_by_density_of_states_microvolt_per_K": {"300 K": [700, 502, 305, 122], "600 K": [760, 562, 363, 165], "900 K": [784, 585, 387, 186]}, "seebeck_coefficient_by_axis_microvolt_per_K": {"best conducting": {"300 K": [717, 519, 320, 124], "600 K": [755, 557, 358, 153], "900 K": [768, 569, 370, 164]}, "second": {"300 K": [695, 497, 299, 141], "600 K": [789, 591, 393, 192], "900 K": [824, 626, 428, 228]}, "third": {"300 K": [750, 551, 352, 117], "600 K": [757, 558, 359, 162], "900 K": [798, 599, 401, 208]}}, "conductivity_over_relaxation_time_1e18_per_ohm_m_s": {"300 K": [0.0076, 0.076, 0.75, 6.8], "600 K": [0.006, 0.06, 0.6, 5.5], "900 K": [0.0049, 0.049, 0.49, 4.4]}, "conductivity_over_relaxation_time_by_axis_1e18_per_ohm_m_s": {"best conducting": {"300 K": [0.02, 0.2, 1.9, 18], "600 K": [0.015, 0.15, 1.5, 14], "900 K": [0.012, 0.12, 1.2, 11]}, "second": {"300 K": [0.0018, 0.018, 0.17, 1.4], "600 K": [0.0014, 0.014, 0.14, 1.4], "900 K": [0.0014, 0.014, 0.14, 1.3]}, "third": {"300 K": [0.0013, 0.013, 0.13, 1.3], "600 K": [0.0012, 0.012, 0.12, 1.0], "900 K": [0.001, 0.01, 0.1, 0.94]}}, "fermi_level_below_the_valence_band_top_eV": {"300 K": [-0.16, -0.1, -0.04, 0.04], "600 K": [-0.37, -0.25, -0.13, 0.01], "900 K": [-0.59, -0.41, -0.23, -0.03]}, "conductivity_mass_in_electron_masses": {"300 K": [3.7, 3.7, 3.8, 4.1], "600 K": [4.7, 4.7, 4.7, 5.2], "900 K": [5.7, 5.8, 5.8, 6.3]}, "seebeck_mass_in_electron_masses": {"300 K": [5.7, 5.6, 5.6, 4.7], "600 K": [3.9, 3.9, 3.8, 3.3], "900 K": [3.0, 2.9, 2.9, 2.5]}, "highest_power_factor_over_relaxation_time_1e10_W_per_m_K2_s": {"300 K": 12, "600 K": 14, "900 K": 14}, "doping_at_that_power_factor_per_cm3": {"300 K": 5e+20, "600 K": 7e+20, "900 K": 8e+20}, "seebeck_coefficient_at_that_power_factor_microvolt_per_K": {"300 K": 180, "600 K": 192, "900 K": 198}, "gap_of_these_bands_eV": 3.7}, "structure": {"cell": {"a": 5.16, "b": 7.613, "c": 7.702, "alpha": 94.37, "beta": 106.73, "gamma": 94}, "sites": [["Ag", "2i", 0.205, 0.2636, 0.4026], ["H", "2i", 0.3083, 0.4316, 0.9767], ["H", "2i", 0.4026, 0.7066, 0.763], ["H", "2i", 0.4575, -0.0069, 0.2986], ["C", "2i", 0.0156, 0.2096, 0.8893], ["C", "2i", 0.0781, 0.9619, 0.0782], ["C", "2i", 0.2453, 0.3016, 1.0053], ["C", "2i", 0.3219, 0.0576, 0.1932], ["C", "2i", 0.4027, 0.2258, 0.1576], ["O", "2i", -0.0045, 0.5224, 0.3002], ["O", "2i", 0.1302, 0.8173, 0.4638], ["O", "2i", 0.432, 0.6797, 0.3145], ["S", "2i", 0.1493, 0.6937, 0.3122]], "relaxed_in": "r²SCAN", "starting_structure": "a measured one from the Crystallography Open Database"}, "ground_state": {"method": "r²SCAN", "program": "dft", "energy_above_hull_meV_per_atom": 251, "magnetic_order": "none"}, "notes_on_the_results": {"notes": ["The bands are r²SCAN's, corrected by a fit to HSE06's own levels at 40 k-points. Near the edges the fit misses a point that is left out of it by about 6 meV, on average.", "The bands have a gap of 3.70 eV, against a gap of 2.80 eV in r²SCAN with spin–orbit coupling.", "Within 0.3 eV of their top, the valence bands have maxima at the zone-boundary point k = (−0.5, 0.5, 0.5) (one valley) and at a point near k = (−0.42, 0.06, 0.08) (2 valleys, 0.27 eV lower). Here k is in the reciprocal axes of the conventional cell. Valleys with a barrier of under 15 meV between them count as one."]}, "run_times": {"this_property": ["r²SCAN+SOC single point with band energies, 5 runs (26 atoms, 40 k-points): from 16 s (bands at 10 k-points) to 56 s (bands at 74 k-points) on 16 vCPUs (AMD EPYC), summing to 3.5 min.", "Gaussian-process model of a hybrid's correction to the bands, 3 runs: 1 to 2 s each on 4 vCPUs (Intel Xeon), summing to 4 s.", "HSE06+SOC single point with band energies, 2 runs (26 atoms, 18 k-points, light settings): 2.1 min (bands at 12 k-points) and 2.4 min (bands at 18 k-points) on 16 vCPUs (AMD EPYC).", "BoltzTraP2, band interpolation and Boltzmann transport (26 atoms, 7 bands, 266 irreducible k-points): 3 s on 4 vCPUs (Intel Xeon).", "BoltzTraP2, band interpolation and search for valleys (26 atoms, 7 bands, 266 irreducible k-points): 2 s on 4 vCPUs (Intel Xeon).", "Together these used 2.1 vCPU-hours."]}}